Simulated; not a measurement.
{"formula": "TlAuH2Cl8", "space_group": "P-1", "property": "spin–orbit splittings at the band edges", "method": {"name": "r²SCAN with spin–orbit coupling", "program": "dft", "known_error": "In our tests on 11 semiconductors with no atom heavier than tellurium, r²SCAN's split-off energies were typically 5% under the measured ones (in Carrier and Wei, arXiv:cond-mat/0403409), while its gaps are usually too narrow, and its spin splittings have had only one test against measurement (Sakano et al., arXiv:1205.3005)."}, "notes": ["The bands, and so the gap, were made self-consistent with spin–orbit coupling, with no atom moved.", "The crystal has an inversion, which with time reversal keeps every level twofold, so no band's spins are split.", "Coordinates of k are in the reciprocal axes of the conventional cell.", "The remaining notes are on the crystal's structure and ground state.", "In our tests on compounds of Rh, Ir, Pd, Pt or Au with oxygen or a halogen, the gap in r²SCAN+rVV10 was typically 30 to 50% narrower than HSE06's, which may itself be too wide."], "structure": {"cell": {"a": 6.655, "b": 6.68, "c": 7.605, "alpha": 66.6, "beta": 88.78, "gamma": 73.4}, "sites": [["Tl", "1a", 0, 0, 0], ["Au", "1g", 0, 0.5, 0.5], ["H", "2i", 0.3873, 0.9983, 0.749], ["Cl", "2i", 0.0619, 0.4271, 0.8198], ["Cl", "2i", 0.1398, 0.9675, 0.298], ["Cl", "2i", 0.3431, 0.288, 0.5077], ["Cl", "2i", 0.4096, 0.8086, 0.9096]], "relaxed_in": "r²SCAN+rVV10", "starting_structure": "a calculated one from the Alexandria database"}, "values": {"r²SCAN_gap_without_the_coupling_eV": 1.87, "r²SCAN_gap_with_the_coupling_eV": 1.87, "valence_top_at": "zone-boundary point k = (0.5, 0, 0)", "conduction_bottom_at": "zone-boundary point k = (0.5, 0.5, 0)", "valence_spin_splitting_meV": 0, "valence_spin_splitting_coefficient_α_eV_Å": 0, "conduction_spin_splitting_meV": 0, "conduction_spin_splitting_coefficient_α_eV_Å": 0}, "ground_state": {"method": "r²SCAN+rVV10", "program": "dft", "energy_above_hull_meV_per_atom": 10, "magnetic_order": "none"}, "notes_on_the_results": {"notes": ["Without the coupling, neither edge is a threefold level that lies clear of the other bands, so no split-off energy is given."]}, "run_times": {"this_property": ["r²SCAN single point (12 atoms, 36 k-points): 15 s on 4 vCPUs (Intel Xeon).", "r²SCAN single point (12 atoms, 144 k-points): 14 s on 16 vCPUs (Intel Xeon).", "r²SCAN single point with band energies, 2 runs (12 atoms, 36 k-points): 9 s (bands at 156 k-points) and 9 s (bands at 47 k-points) on 16 vCPUs (Intel Xeon).", "r²SCAN single point with band energies (12 atoms, 36 k-points, bands at 30 k-points): 25 s on 4 vCPUs (Intel Xeon).", "r²SCAN+SOC single point with band energies (12 atoms, 36 k-points, with a search for the band edges over many further k-points): 15 s on 16 vCPUs (Intel Xeon).", "Together these used 15 vCPU-minutes."]}}